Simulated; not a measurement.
{"formula": "Sr2Cu2ZrSe5", "space_group": "C2/m", "property": "refractive index and optical absorption", "method": {"name": "r²SCAN by independent particles, moved to HSE06's gap, without excitons, local fields, phonons or spin–orbit coupling", "program": "dft", "known_error": "In our tests on 54 crystals with direct gaps over 1.2 eV, it missed the refractive index measured below the gap by 3% on average, while Abbe numbers were about a quarter too high, and absorption near the edge was often only half the measured."}, "notes": ["The onsets share the error of HSE06's gap. In our tests on nine compounds of Cu with an early transition metal, HSE06 was usually too wide, by 0.3 eV on average, and in two such oxides of Ag it was within 0.25.", "The remaining notes are on the crystal's structure and ground state.", "r²SCAN puts Cu's and Ag's filled d levels too high, so such a compound's gap is typically 0.6 to 1.1 eV too narrow, and can close."], "caution": "Some of these results are doubtful; see the notes after them.", "values": {"refractive_index_at_long_wavelengths": 2.95, "electronic_permittivity": 8.73, "refractive_index_at_589_nm": 3.76, "refractive_index_at_589_nm_by_polarisation": {"at 16° from a": 2.98, "along b": 3.55, "at 10° from c": 4.57}, "birefringence_at_long_wavelengths": 0.379, "birefringence_at_589_nm": 1.585, "abbe_number": null, "onset_of_direct_absorption_at_1_per_μm_eV": 0.9, "onset_above_band_gap_eV": 0.24, "onset_of_direct_absorption_at_10_per_μm_eV": 2.17, "direct_absorption_at_589_nm_per_μm": 5.0, "efficiency_of_an_ideal_solar_cell_0.5_μm_thick_by_direct_absorption_percent": 17.8}, "structure": {"cell": {"a": 13.59, "b": 4.043, "c": 9.511, "beta": 116.08}, "sites": [["Sr", "4i", 0.1717, 0, 0.7013], ["Cu", "4i", 0.4467, 0, 0.7157], ["Zr", "2a", 0, 0, 0], ["Se", "2d", 0, 0.5, 0.5], ["Se", "4i", 0.1555, 0, 0.3023], ["Se", "4i", 0.3809, 0, 0.0545]], "relaxed_in": "r²SCAN", "starting_structure": "a calculated one, made by putting other elements into a structure from the Materials Project or the Crystallography Open Database and relaxing it with the learned potential PET-OMat"}, "ground_state": {"method": "r²SCAN", "program": "dft", "energy_above_hull_meV_per_atom": 7, "magnetic_order": "none"}, "notes_on_the_results": {"notes": ["Every transition is moved up by 0.53 eV, which makes the least direct gap 0.88 eV, as in HSE06. The band gap in HSE06 is 0.66 eV, and without phonons nothing is absorbed between the two.", "The transition across r²SCAN's least direct gap, at Γ, is weak: its Kane energy 2|p|²/m is 0.05 eV, as a mean over polarisations. The first transition at that point whose mean Kane energy is 1 eV or more lies 2.26 eV higher.", "Some polarisation reaches 1 per μm at 0.89 eV, and at 1.18 eV all of them do, a spread of 0.29 eV. The first polarisation lies along b and the last nearly perpendicular to the bc plane, 90° apart.", "Up to 8 eV, the mean ε₂, smoothed, has peaks of 1.9 at 1.0 eV, 9.9 at 2.4 eV, 8.7 at 5.0 eV and 8.6 at 5.6 eV.", "Light of 589 nm lies above the direct gap, so the index there is the real part of a complex one, which we haven't tested and which can change fast with the wavelength. The mean index doesn't rise from 656 nm to 486, where it is 3.24 and 2.60, so it has no Abbe number.", "Sunlight (AM1.5G) offers 61.1 mA/cm² above the band gap of 0.66 eV, of which a film 500 nm thick on a mirror, with no reflection at its front, absorbs 50.5 by direct transitions. With only the radiative loss of a perfect absorber with that gap, a film's efficiency would be 17.8%. That is as uncertain as the absorption near the edge.", "The shift exceeds the gap that it corrects, so the strength of the absorption near the edge is uncertain.", "Spin–orbit coupling, which is left out, narrows the least direct gap by 0.08 eV, and may move the onsets by as much."]}, "run_times": {"this_property": ["HSE06 single point with band energies, 2 runs (10 atoms, 81 k-points): 31 s (bands at 7 k-points) and 2.5 min (bands at 5 k-points) on 16 vCPUs (AMD EPYC).", "HSE06 single point (10 atoms, 81 k-points): 1.8 min on 16 vCPUs (AMD EPYC).", "r²SCAN single point with independent-particle optics, 2 runs (10 atoms, 144 k-points): 39 s (1 k-point for the optics, 28 empty bands) and 24 min (59 empty bands) on 4 vCPUs (AMD EPYC).", "Together these used 2.9 vCPU-hours."]}}